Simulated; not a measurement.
{"series": "exchange with a surface group, as the reaction changes (crystal: In₀.₅Ga₀.₅P; face: (001)-2×2; cover of the other sites: H; at a surface P atom)", "what_changes": "the reaction", "about": "These values are gathered from the members' own records, and the series may have further members that aren't given here. A pair of members is compared in the methods that have both. The methods disagree on it if two put it in opposite orders, each by more than any stated margin, and it's otherwise too close to tell if one is within that margin. Signs are counted likewise. A percentage is null where the mean size is within the margin. Agreement between methods doesn't show that they're right.", "quantities": [{"quantity": "the adsorption energy, in eV", "methods_and_checks": ["Plane-wave PAW DFT on slabs in VASP 6.6.1, with no zero-point terms. A learned potential proposed the structures, r²SCAN+rVV10 converged them, and any other method is a single point on those. This sort of step hasn't been checked against measurements. Where 17 of our saddles' energies from the gas were set against experiments, mostly for small molecules on silicon and metals, r²SCAN+rVV10 was off by 0.38 eV on average (70% of their mean size), and too low in 16. On the same structures the error was 0.30 eV (55%) in rev-vdW-DF2, 0.28 eV (51%) in RPBE. These checks, and any counts of repeated searches, are from calculations in our DFT code, another code. On our DFT code's structures for 81 cases, VASP's barriers and energies differed from that code's by a mean 0.016 eV in r²SCAN+rVV10 (1.4% of their mean size), by 0.009 eV or less in HSE06-D3(BJ) and RPBE (under 1%), and by 0.031 eV in rev-vdW-DF2 (3%). In the 38 quickest of 64 cases that were repeated whole, r²SCAN+rVV10's values differed by a median 0.013 eV (1%). But three of those searches ended with another path or site, and had values up to fourfold, or 1.5 eV, apart. RPBE has no dispersion term, so can put a state that dispersion binds, as it does a large adsorbed molecule, far too high. The methods' agreement is therefore also counted without it."], "members": [{"member": "GaCl₃(g) + H* → GaCl₂* + HCl(g)", "r²SCAN+rVV10": -1.96, "HSE06-D3(BJ)": -2.15, "rev-vdW-DF2": -1.79, "RPBE": -0.74}, {"member": "Zn(C₂H₅)₂(g) + H* → ZnC₂H₅* + C₂H₆(g)", "r²SCAN+rVV10": -0.77, "HSE06-D3(BJ)": -0.89, "rev-vdW-DF2": -0.63, "RPBE": 0.39}], "agreement": {"margin": 0.03, "all methods but RPBE": {"on_each_member's_sign": {"agree": 2, "disagree": 0}, "on_each_pair's_order": {"agree": 1, "disagree": 0}}, "all methods": {"on_each_member's_sign": {"agree": 1, "disagree": 1}, "on_each_pair's_order": {"agree": 1, "disagree": 0}}, "HSE06-D3(BJ) against r²SCAN+rVV10": {"on_each_member's_sign": {"agree": 2, "disagree": 0}, "on_each_pair's_order": {"agree": 1, "disagree": 0}, "mean_difference": -0.155, "mean_absolute_difference_as_percent_of_the_mean_size": 11.4, "mean_absolute_difference_in_changes_between_members_as_percent_of_their_mean_size": 5.9}, "rev-vdW-DF2 against r²SCAN+rVV10": {"on_each_member's_sign": {"agree": 2, "disagree": 0}, "on_each_pair's_order": {"agree": 1, "disagree": 0}, "mean_difference": 0.155, "mean_absolute_difference_as_percent_of_the_mean_size": 11.4, "mean_absolute_difference_in_changes_between_members_as_percent_of_their_mean_size": 2.5}, "RPBE against r²SCAN+rVV10": {"on_each_member's_sign": {"agree": 1, "disagree": 1}, "on_each_pair's_order": {"agree": 1, "disagree": 0}, "mean_difference": 1.19, "mean_absolute_difference_as_percent_of_the_mean_size": 87.2, "mean_absolute_difference_in_changes_between_members_as_percent_of_their_mean_size": 5.0}}}, {"quantity": "the reaction energy, in eV", "methods_and_checks": ["Plane-wave PAW DFT on slabs in VASP 6.6.1, with no zero-point terms. A learned potential proposed the structures, r²SCAN+rVV10 converged them, and any other method is a single point on those. This sort of step hasn't been checked against measurements. Where 17 of our saddles' energies from the gas were set against experiments, mostly for small molecules on silicon and metals, r²SCAN+rVV10 was off by 0.38 eV on average (70% of their mean size), and too low in 16. On the same structures the error was 0.30 eV (55%) in rev-vdW-DF2, 0.28 eV (51%) in RPBE. These checks, and any counts of repeated searches, are from calculations in our DFT code, another code. On our DFT code's structures for 81 cases, VASP's barriers and energies differed from that code's by a mean 0.016 eV in r²SCAN+rVV10 (1.4% of their mean size), by 0.009 eV or less in HSE06-D3(BJ) and RPBE (under 1%), and by 0.031 eV in rev-vdW-DF2 (3%). In the 38 quickest of 64 cases that were repeated whole, r²SCAN+rVV10's values differed by a median 0.013 eV (1%). But three of those searches ended with another path or site, and had values up to fourfold, or 1.5 eV, apart. RPBE has no dispersion term, so can put a state that dispersion binds, as it does a large adsorbed molecule, far too high. The methods' agreement is therefore also counted without it."], "members": [{"member": "GaCl₃(g) + H* → GaCl₂* + HCl(g)", "r²SCAN+rVV10": -0.34, "HSE06-D3(BJ)": -0.51, "rev-vdW-DF2": -0.32, "RPBE": 0.2}, {"member": "Zn(C₂H₅)₂(g) + H* → ZnC₂H₅* + C₂H₆(g)", "r²SCAN+rVV10": -1.42, "HSE06-D3(BJ)": -1.54, "rev-vdW-DF2": -1.32, "RPBE": -1.0}], "agreement": {"margin": 0.03, "all methods but RPBE": {"on_each_member's_sign": {"agree": 2, "disagree": 0}, "on_each_pair's_order": {"agree": 1, "disagree": 0}}, "all methods": {"on_each_member's_sign": {"agree": 1, "disagree": 1}, "on_each_pair's_order": {"agree": 1, "disagree": 0}}, "HSE06-D3(BJ) against r²SCAN+rVV10": {"on_each_member's_sign": {"agree": 2, "disagree": 0}, "on_each_pair's_order": {"agree": 1, "disagree": 0}, "mean_difference": -0.145, "mean_absolute_difference_as_percent_of_the_mean_size": 16.5, "mean_absolute_difference_in_changes_between_members_as_percent_of_their_mean_size": 4.6}, "rev-vdW-DF2 against r²SCAN+rVV10": {"on_each_member's_sign": {"agree": 2, "disagree": 0}, "on_each_pair's_order": {"agree": 1, "disagree": 0}, "mean_difference": 0.06, "mean_absolute_difference_as_percent_of_the_mean_size": 6.8, "mean_absolute_difference_in_changes_between_members_as_percent_of_their_mean_size": 7.4}, "RPBE against r²SCAN+rVV10": {"on_each_member's_sign": {"agree": 1, "disagree": 1}, "on_each_pair's_order": {"agree": 1, "disagree": 0}, "mean_difference": 0.48, "mean_absolute_difference_as_percent_of_the_mean_size": 54.5, "mean_absolute_difference_in_changes_between_members_as_percent_of_their_mean_size": 11.1}}}]}